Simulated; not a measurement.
{"formula": "LaTaO4", "space_group": "Pbca", "property": "core-level shift in X-ray photoemission", "of": {"line": "La 3d", "reference": "fcc lanthanum, in space group 225"}, "method": {"name": "r²SCAN without spin–orbit coupling, with a core electron taken out of one atom in a supercell of 96 atoms, and the valence electrons relaxed (ΔSCF). Our own script subtracts the reference crystal's result", "program": "VASP 6.6.1, with our DFT code and pydefect 0.10.1 for a charged supercell's images", "known_error": "We have set no line of La against a measurement, and it may miss by more than other elements' did. In our tests on 16 lines of oxides with a gap, 11 shifts were 0.4 to 1.5 eV above the measured ones, by 1.1 on average, and the others, which were Ti's and those of the narrow-gap Bi₂O₂Se, were up to 0.8 below them."}, "notes": ["The hole leaves the supercell charged. The screening part includes a correction of +0.40 eV for its periodic images, with the electrons' permittivity of 4.5 to 4.8 that our DFT code gives in r²SCAN.", "Counted from the valence band's top, as the known error's measurements of such crystals are too, a shift tells as much of that top as of the atom's charge. Counted from the Fermi level, as most spectra are, the line would lie higher by up to that top's real distance from the conduction band. The top is r²SCAN's, whose error differs between kinds of state, so a small shift between two crystals with unlike tops may be the functional's.", "A real line of La is often split, since a hole can change the filling of the f shell or couple to it, and this gives only one energy for it. The shell needn't screen the hole here as it does in the reference, which can itself shift the line by 1 eV or more. In our tests, a second code's shift was 0.7 eV lower than VASP's for La in LaN, and 1.2 for Ce in CeO₂.", "A positive shift is a higher binding energy than the reference's. The initial-state part is from the level's depth in the ground state, and the screening part is positive where the hole is screened less well than in the reference. Satellites, vibrations and surfaces are left out.", "The level's depth is from the crystal's own cell, and the screening part from two runs of the supercell with the same settings, with the hole and without. There the hole's atom is a species of its own, and the others may have softer PAW files.", "The reference was calculated at its structure as relaxed in r²SCAN.", "The remaining notes are on the crystal's structure and ground state.", "A real form can lie above another if it is made at high pressure or temperature. DFT can also misrank two forms, as r²SCAN puts rutile above anatase, and hcp Co above bcc.", "In a wide-gap oxide of Ti, V, Nb, Ta, Mo or W, the gap in r²SCAN is typically 0 to 15% below the measured edge of absorption, by our tests."], "values": {"binding_energy_shift_eV": 0.77, "initial_state_part_eV": -2.97, "screening_part_eV": 3.74, "counted_from": "the valence band's top", "reference_counted_from": "the Fermi level"}, "structure": {"cell": {"a": 7.523, "b": 7.962, "c": 11.1}, "sites": [["La", "8c", 0.247, 0.1275, 0.0262], ["Ta", "8c", 0.0003, 0.6156, 0.7503], ["O", "8c", 0.0021, 0.1265, 0.2472], ["O", "8c", 0.07, 0.122, 0.5801], ["O", "8c", 0.0685, 0.6266, 0.5793], ["O", "8c", 0.2499, 0.126, 0.8067]], "relaxed_in": "r²SCAN", "starting_structure": "a calculated one from the Materials Project"}, "ground_state": {"method": "r²SCAN", "program": "our DFT code", "energy_above_hull_meV_per_atom": 19, "magnetic_order": "none"}, "notes_on_the_results": {"notes": ["Only the shift is given, since we have no measured line of the reference to set a scale.", "The remaining notes are on the crystal's structure and ground state.", "The crystal's structure is within 0.1 Å of space group Pbcm.", "The crystal lies 19 meV per atom above another structure of this formula, a measured one (COD 1528966) in space group P2_1/c."]}, "run_times": {"this_property": ["Our DFT code, r²SCAN DFPT permittivity and Born charges with their ground state (48 atoms, 18 k-points, further k-points of its own for the field's response): 78 s on 16 vCPUs (AMD EPYC).", "pydefect, image-charge correction: 1 s on 4 vCPUs (AMD EPYC).", "Its runs, timed or not, include those on its reference."]}}